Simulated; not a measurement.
{"formula": "BaGaGe", "space_group": "P6_3/mmc", "property": "orbital make-up of the electronic states", "method": {"name": "r²SCAN, with Löwdin's projections of the states", "program": "our DFT code", "known_error": "In our tests on 61 crystals, our DFT code and VASP agreed within 0.05 eV on a centre and 1 point on a share nine times in ten, but another choice of orbitals often changes a share by 10 to 60% of itself, and typically moves a centre by 0.1 eV, or by 0.3 for an early metal's d and 0.7 for a metal's p."}, "notes": ["Our DFT code projects the states on free atoms' orbitals, made orthogonal by Löwdin's method, and our own script averages over energy, so counts and shares are approximate.", "A shell's centre is the mean energy of the middle 80% of its filled states, over all its element's atoms, and its marks are the means around their 10% and 90% points. Its count includes its share of the bonds, so a formally empty shell has one too.", "Energies are from the Fermi level, and states are counted down to −17 eV. A shell may have gaps between its marks, so its centre is a mean and needn't be a level. Weight in a distant band can pull a mark far out, and the centre too.", "Densities of states are of both spins, and are converged to about 5%, except beside narrow peaks and in dips. Those at the Fermi level are averaged over about 0.1 eV, so beside a steep edge they take in its tail.", "The rest of the states lies in shells that aren't named, such as most elements' outer s, or in no orbital, as between the atoms. Most metals' empty p shells aren't projected on, so their neighbours' counts and shares take in part of that weight.", "The empty d shell of Ba is projected on for the shares, and not for the counts.", "The d shell of Ba is wide enough to take in part of the neighbours' states, so its weight at the Fermi level can be too high.", "These states are calculated without spin–orbit coupling, which would split Ba 5p."], "values": {"filled_shells": {"Ba 5p": {"electrons_per_atom": 6.0, "centre_eV": -13.83, "lower_mark_eV": -14.1, "upper_mark_eV": -13.1}, "Ga 4s": {"electrons_per_atom": 1.2, "centre_eV": -6.8, "lower_mark_eV": -10.0, "upper_mark_eV": -3.4}, "Ga 4p": {"electrons_per_atom": 2.5, "centre_eV": -3.04, "lower_mark_eV": -9.9, "upper_mark_eV": -0.4}, "Ge 4s": {"electrons_per_atom": 1.4, "centre_eV": -8.79, "lower_mark_eV": -10.4, "upper_mark_eV": -4.7}, "Ge 4p": {"electrons_per_atom": 3.3, "centre_eV": -2.75, "lower_mark_eV": -7.0, "upper_mark_eV": -1.1}}, "states_at_the_fermi_level_per_eV_per_atom": 0.45, "mean_states_per_eV_per_atom_in_ranges_from_the_fermi_level": {"−1.5 to 0 eV": 0.35, "−0.3 to 0 eV": 0.43, "0 to 0.3 eV": 0.48, "0 to 1.5 eV": 0.43}, "shares_at_the_fermi_level_percent": {"Ba 5d": 52, "Ga 4p": 23, "Ge 4p": 16, "Ga 4s": 3, "Ge 4s": 2, "the rest": 5}, "states_at_the_fermi_level_per_eV_per_atom_of_its_element": {"Ba 5d": 0.7, "Ga 4s": 0.034, "Ga 4p": 0.31, "Ge 4s": 0.026, "Ge 4p": 0.22}}, "structure": {"cell": {"a": 4.33, "c": 20.593}, "sites": [["Ba", "2a", 0, 0, 0], ["Ba", "2b", 0, 0, 0.25], ["Ga", "4f", "1/3", "2/3", 0.1351], ["Ge", "4f", "1/3", "2/3", 0.6165]], "relaxed_in": "r²SCAN", "starting_structure": "a calculated one from the Materials Project"}, "ground_state": {"method": "r²SCAN", "program": "our DFT code", "energy_above_hull_meV_per_atom": 0, "magnetic_order": "none"}, "notes_on_the_results": {"notes": ["Within 1.5 eV of the Fermi level the density of states, per eV and atom and averaged over about 0.1 eV, is highest (0.60) at the lower end of that range. Within 1.5 eV of the Fermi level it is lowest (0.12) at −1.00 eV.", "The remaining notes are on the crystal's structure and ground state.", "An estimate puts this formula's other structure higher. It rests on a stored DFT result in our DFT code's r²SCAN+rVV10, shifted by a fit to the scale of our DFT code's r²SCAN. Only the shift depends on a structure that a learned potential relaxed."]}, "run_times": {"this_property": ["Our DFT code, r²SCAN single point with density of states, 2 runs (12 atoms, 300 k-points, 1,296-point k-mesh for the density of states): 31 to 47 s each on 16 vCPUs.", "Of these, the runs added for the analysis of the shells (methods run: r²SCAN) used 8.3 vCPU-minutes.", "Of these, the runs added for the analysis of the Fermi level (methods run: r²SCAN) used 13 vCPU-minutes.", "A calculation may also rest on runs that weren't added for it."]}}